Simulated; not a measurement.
{"formula": "BaCa2V2O8", "space_group": "R-3", "property": "surface energy and band edges", "of": {"face": "(0 1 -1 2)", "termination": "O, with Ca at 0.20 Å, O at 0.42 Å and V at 1.16 Å beneath it as cut"}, "method": {"name": "r²SCAN on a slab, with HSE06 for the band edges that are marked so", "program": "dft", "known_error": "In our tests on ten faces, ionisation energies were on average 0.4 eV off in HSE06 and 0.8 in r²SCAN, and up to 1.1 and 1.7 too low (MgO), and seven faces' affinities 0.3 and 0.4 eV off on average, and up to 0.9 and 1.2; the surface energy is untested."}, "notes": ["The band edges are the crystal's own, and leave out the face's states in the gap.", "The cut breaks 14.7 Ca–O (2.37 to 2.53 Å) and 9.8 Ba–O (2.72 to 3.21 Å) bonds per nm², for the two new faces together.", "The slab is bare and stoichiometric. A learned potential (PET-OMat) chose its cut and starting positions, from which r²SCAN relaxed it, with its middle held. A reconstruction may have been missed.", "The remaining notes are on the crystal's structure and ground state.", "In our tests on thirteen oxides of pentavalent V, the gap in r²SCAN was from 13% narrower than the measured one to 30% wider, and more often wider."], "structure": {"cell": {"a": 5.562, "c": 19.838}, "sites": [["Ba", "3a", 0, 0, 0], ["Ca", "6c", 0, 0, 0.199], ["V", "6c", 0, 0, 0.4115], ["O", "6c", 0, 0, 0.3264], ["O", "18f", 0.0096, 0.4191, 0.2269]], "relaxed_in": "r²SCAN", "starting_structure": "a calculated one from the Open Quantum Materials Database", "slab": {"atoms": 65, "thickness_A": 21.7, "surface_cell": {"a": 5.56, "b": 7.35, "gamma": 90.0}}}, "values": {"surface_energy_J_per_m2": 0.81, "ionisation_energy_eV": 6.66, "electron_affinity_eV": 2.51, "ionisation_energy_hse06_eV": 7.4, "electron_affinity_hse06_eV": 2.01, "gap_at_face_eV": 3.59, "filled_surface_states_above_valence_top_eV": 0.56, "tensile_surface_stress_averaged_over_directions_N_per_m": 0.1, "outer_atoms_move_out_from_slab_middle_A": {"O": 0.19}}, "ground_state": {"method": "r²SCAN", "program": "dft", "energy_above_hull_meV_per_atom": 0, "magnetic_order": "none"}, "run_times": {"this_property": ["The learned potential PET-OMat, first guess at the structure, which DFT may not use (13 atoms): 11 s on 4 vCPUs (AMD EPYC).", "The learned potential PET-OMat, screening and relaxations of candidate slabs, 3 runs (at most 128 atoms): from 60 s (1 face) to 12 min (16 faces) on 16 vCPUs, summing to 14 min.", "r²SCAN relaxation in a fixed cell, 6 runs (cell with vacuum): from 6 s (26 atoms, 9 k-points, 5 steps) to 35 s (65 atoms, 9 k-points, 7 steps) on 16 vCPUs (AMD EPYC), summing to 2.2 min.", "r²SCAN single point, 6 runs: from 8 s (13 atoms, 4×4×4 k-mesh) to 21 s (39 atoms, 16 k-points, cell with vacuum) on 4 vCPUs (AMD EPYC), summing to 75 s.", "r²SCAN single point, 6 runs (cell with vacuum): from 11 s (39 atoms, 6 k-points) to 36 s (78 atoms, 8 k-points) on 16 vCPUs (AMD EPYC), summing to 2.2 min.", "r²SCAN single point with band energies, 3 runs (cell with vacuum): from 18 s (39 atoms, 16 k-points, bands at 14 k-points) to 58 s (78 atoms, 8 k-points, bands at 22 k-points) on 16 vCPUs (AMD EPYC), summing to 2.0 min.", "r²SCAN single point with band energies, 2 runs (13 atoms, bands at 1 k-point): 5 s (32 k-points) and 6 s (50 k-points) on 4 vCPUs (AMD EPYC).", "HSE06 single point with band energies (13 atoms, 32 k-points, bands at 4 k-points): 14 s on 16 vCPUs (AMD EPYC).", "HSE06 single point, 3 runs (cell with vacuum): from 17 s (26 atoms, 9 k-points) to 93 s (52 atoms, 6 k-points) on 16 vCPUs (AMD EPYC), summing to 2.7 min.", "Together these used 6.4 vCPU-hours.", "These runs were for 3 cuts of its faces together."]}}